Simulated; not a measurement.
{"formula": "AgInO2", "space_group": "R-3m", "property": "vacancy", "of": {"defect": "Ag vacancy", "charge": 0}, "method": {"name": "r²SCAN supercell, relaxed in a fixed cell", "program": "dft", "known_error": "In 25 pure metals the vacancy's energy was 0.3 eV from the measured one on average and up to 1.1 eV off, and five vacancies other than O's in compounds with a gap were 0.2 to 1.1 eV too low; no alloy or metallic compound was checked, and of magnetic compounds only two oxides, whose O vacancies were 0.3 and 0.9 eV too high."}, "notes": ["It is in a supercell of 72 atoms that repeats every 10.4 Å.", "In the compound the chemical potential of Ag is at most its element's, and wherever it is lower, the vacancy costs less by as much.", "This functional tends to spread holes that may really be localised, with a distortion and a deep level, and no starting structure was made to localise one.", "Only the neutral defect was calculated, though in a crystal with a gap a charged one may cost less.", "The remaining notes are on the crystal's structure and ground state.", "r²SCAN puts Cu's and Ag's filled d levels too high, so such a compound's gap is typically 0.8 to 1.5 eV too narrow, and can close."], "values": {"formation_energy_with_its_atom_put_in_its_element_eV": 1.71, "element_as": "fcc Ag (space group Fm-3m)", "change_of_net_moment_muB": null}, "structure": {"cell": {"a": 3.284, "c": 18.951}, "sites": [["Ag", "3a", 0, 0, 0], ["In", "3b", 0, 0, 0.5], ["O", "6c", 0, 0, 0.11]], "relaxed_in": "r²SCAN", "starting_structure": "a measured one from the Crystallography Open Database"}, "ground_state": {"method": "r²SCAN", "program": "dft", "energy_above_hull_meV_per_atom": 0, "magnetic_order": "none"}, "notes_on_the_results": {"notes": ["With no atom moved, it would take 1.98 eV in a run without spin, and perhaps less with spin.", "Relaxing moves the nearest atoms: 2 O by 0.03 Å outwards on average.", "It has no moment in this cell, where both spins share an odd number of electrons equally, though a lone vacancy would have at least one unpaired. The crystal's gap in r²SCAN is 0.73 eV, and the vacancy leaves 1.0 holes in the valence band or near it.", "A learned potential (PET-OMat) gave DFT its first guess. It also pushed the atoms around this vacancy to look for other minima, and the lowest that it reached in that way led DFT to the same energy as another starting structure."]}, "run_times": {"this_property": ["The learned potential PET-OMat, relaxations of a supercell with a vacancy (71 atoms, 1 defect position): 27 s on 16 vCPUs (AMD EPYC).", "r²SCAN relaxation in a fixed cell, 3 runs (12 k-points): from 99 s (72 atoms, 4 steps) to 17 min (71 atoms, 10 steps) on 16 vCPUs, summing to 22 min.", "r²SCAN single point, 6 runs (71 atoms): from 36 s (12 k-points) to 6.4 min (12 k-points, spin-polarised) on 16 vCPUs, summing to 20 min.", "r²SCAN single point, 2 runs (4 atoms): 10 s (216 k-points) and 14 s (864 k-points) on 4 vCPUs.", "Together these used 11 vCPU-hours.", "Its runs, timed or not, include those on the perfect crystal, but not any shared ones behind its element's energy."]}}